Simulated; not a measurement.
{"formula": "CaC2O4", "space_group": "Pmna", "property": "point defect", "of": {"defect": "Cl on O's site", "site": ["O", "4h", 0, 0.4667, 0.182]}, "method": {"name": "r²SCAN supercell at one k-point, searched from several starting structures in PBEsol, relaxed in VASP, given its energies by single points in our DFT code, corrected for its size, and set against HSE06's band edges", "program": "VASP 6.6.1 for the supercells' structures, with our DFT code for their energies, our DFT code for the band edges and the permittivity, our DFT code for the search for higher spins, and pydefect 0.10.1 for the correction", "known_error": "Twenty donors' levels were 0.15 eV from measured ones on average, but the seven deeper than 0.1 eV were 0.4 off and the worst 1.4; formation energies were 0.5 eV off for Schottky and Frenkel pairs, nearly all in halides, and a like calculation of neutral oxygen vacancies was 0.8 eV off. All those tests but the oxygen vacancies' had VASP's energies for the supercells, and not our DFT code's. For those energies the cells weren't relaxed again in our DFT code, which would usually change the energies only slightly. A capture's relaxation and emission peak are more sensitive to that."}, "notes": ["The remaining notes are on the crystal's structure and ground state.", "The gap in r²SCAN is typically 20 to 30% too narrow, by our tests."], "caution": "Some of these results are doubtful; see the notes after them.", "values": {"host_band_gap_eV": 4.93, "stable_charges": [1, 0, -1], "transition_levels": [{"charges": "+1/0", "above_valence_band_eV": 2.63, "below_conduction_band_eV": 2.3}, {"charges": "0/-1", "above_valence_band_eV": 4.82, "below_conduction_band_eV": 0.11}], "formation_energy_with_fermi_level_at_valence_band_top_eV": {"+1": -0.54, "0": 2.1, "-1": 6.92}, "formation_energy_with_fermi_level_in_mid_gap_eV": 1.93, "growth_for_these_energies": {"favours_the_defect": "most", "chemical_potentials_from_elements_at_0_K_eV": {"Cl": -1.2, "O": -2.05}, "in_equilibrium_with": ["the phases into which the crystal would decompose, in its place", "elemental C", "Cl₂ gas at 1000 K and 1 bar", "solid CO₂ from the Materials Project"]}, "unpaired_electrons": {"+1": 0, "0": 1, "-1": null}, "capture_of_a_carrier": {"charge_before": 0, "captures": "hole", "zero_phonon_line_eV": 2.63, "relaxation_energy_eV": 1.15, "mean_phonon_energy_meV": 138, "huang_rhys_factor": null, "classical_barrier_to_nonradiative_capture_eV": 0.48, "emission_peak_if_radiative_eV": 1.48, "emission_width_at_300_K_eV": 0.94}}, "structure": {"cell": {"a": 7.375, "b": 6.198, "c": 9.56}, "sites": [["Ca", "4h", 0, 0.0911, 0.1797], ["C", "4e", 0.3943, 0, 0], ["C", "4h", 0, 0.4335, 0.9307], ["O", "4h", 0, 0.2311, 0.9459], ["O", "4h", 0, 0.4667, 0.182], ["O", "8i", 0.1815, 0.0502, 0.3872]], "relaxed_in": "r²SCAN", "starting_structure": "a calculated one from the Materials Project"}, "ground_state": {"method": "r²SCAN", "program": "our DFT code", "energy_above_hull_meV_per_atom": 70, "magnetic_order": "none"}, "notes_on_the_results": {"notes": ["Charges from +1 to −1 were calculated, in a supercell of 56 atoms whose images lie 9.6 Å apart. There, at one mean-value k-point, away from Γ, VASP relaxed 13 defect structures with PBEsol, and then, with r²SCAN, the best at each charge that the defect held. A relaxation stops, often at its first step in the second functional, once it is predicted to gain under 4 meV more in the first or 8 meV in the second, and that gain is counted. One that runs out of steps may have up to 50 meV left. The size correction (after Kumagai and Oba) uses a static permittivity of 4.1 to 4.5 by axis. Of three sites it is on the one that is lowest at a charge of +1, by 0.64 and 0.66 eV in PBEsol. Its other charges were started only there, and on another site its levels may differ. Of the six sites that O has, only three were calculated.", "Aligned by the mean electrostatic potential, HSE06's valence-band top lies 0.84 eV below r²SCAN's, and its conduction-band bottom 0.51 eV above r²SCAN's, whose gap is 3.57 eV with the supercell's settings. Unless it is said below, a deep level stays put while those edges move, so its depth changes by that edge's shift.", "The formation energies and levels are from single points in our DFT code with r²SCAN, at the same k-point, on the structures that VASP relaxed: the perfect cell's and the defect's at charges of +1, 0 and −1. The elements' energies are our DFT code's too, as the chemical potentials are. The structures, the spins, the orbitals that decide which states count and the relaxation that follows a capture are VASP's. So are r²SCAN's own gap and band edges above, and the energy by which the perfect crystal traps a carrier, which therefore compares only roughly with the energies here.", "At a charge of +1, it has 1 C at 1.74 Å, where O had 1 C at 1.24 Å, and lies 0.7 Å off the site. At a charge of 0, with one unpaired electron and 69% of the atoms' spin on one C and one O, it has 1 C at 1.79 Å, where O had 1 C at 1.24 Å, and lies 0.6 Å off the site. At a charge of −1, it has 1 C at 1.82 Å, where O had 1 C at 1.24 Å, and lies 0.6 Å off the site.", "These energies put the crystal 70 meV per atom above its competing phases of other formulas, so it is taken as level with them, which narrows the chemical potentials' range or fixes them.", "Where a closed shell's last filled and first empty orbitals lay close in energy and were at least partly localised, our DFT code relaxed it in r²SCAN both without spin and as a triplet. For the charge of −1, where they lay 0.15 eV apart, the triplet puts an electron into the conduction band, and so isn't counted as a state of the defect; its total energy is 0.09 eV lower than the closed shell's. With the true, wider gap the defect might hold such a triplet, so the spin at −1 is unsure in r²SCAN. No state with opposed spins and no net moment was sought.", "At a charge of 0 the defect can capture a hole from the valence-band top, which frees 2.63 eV. The atoms then move, by 3.1 amu^½ Å in mass-weighted distance, and give 1.15 eV to phonons, so the emission peaks at 1.48 eV. Of that relaxation, 0.45 eV is the correction for the cell's size, mostly for the ions' polarisation beyond it. The motion and its forces are only those within the cell. By the forces that set off that motion, the phonons' mean energy is 138 meV, and so the Huang–Rhys factor is 8.3. That makes the band 0.94 eV wide at half its height in the cold, and 0.94 eV at 300 K. The two states' parabolas cross 0.48 eV up, which is the classical barrier to capture without light. Any error in HSE06's gap passes into these energies. Stiff modes rule the phonons' mean energy, and far softer ones the atoms' motion, so that Huang–Rhys factor can't be trusted. The hole is taken from its band's edge, though by this method it first traps itself in this crystal, by 1.29 eV, which would lower the zero-phonon line by as much. In our tests in GaN, this method's emission peaks were 0.15 to 0.9 eV too low.", "Cl₂ and O₂ are taken as no richer than at 1000 K and 1 bar, and all else is at 0 K. With the Fermi level less than 0.54 eV above the valence-band top its energy is below zero, so it would form until it had pushed the Fermi level back. No growth is in equilibrium with so unstable a crystal. Its own atoms' chemical potentials are on average 0.07 eV higher than those that are used, and one element's may be many times that, which would shift the formation energies, but not the levels. The supercell's shape and volume were held, and the strain around this Cl reaches its images, so the formation energies may be too high or too low.", "The level (0/−1) lies inside r²SCAN's own conduction band, and would leave the gap if it moved with that edge to HSE06's. The level (0/−1) lies so near the conduction-band bottom that the charge −1 may not be stable. By this method, the last electron at a charge of −1 is bound hardly more deeply, if at all, than one that traps itself in the perfect crystal, which gains perhaps 1.24 eV with its self-interaction avoided. So it may belong or pass to the host, and that charge may not be stable. Only the nearest neighbours are listed, so longer bonds may be left out. HSE06 often makes so wide a gap too narrow, by a few tenths of an eV or, in the widest, by over 2 eV, so levels may lie further from one edge or both than is given, and one just inside the true gap may be missed. The edges' error also passes into the formation energies of charged states, and of those with a shallow or localised carrier.", "The remaining notes are on the crystal's structure and ground state.", "The crystal's relaxation began in space group P2/m with 28 atoms in the primitive cell, and ended within 0.03 Å of the higher symmetry of space group Pmna.", "Learned potentials relaxed some other structures of this formula and put them higher, and DFT didn't calculate them, so one may still be lower."]}, "run_times": {"this_property": ["Our DFT code, r²SCAN single point (28 atoms, 24 k-points): 14 s on 4 vCPUs (AMD EPYC).", "Our DFT code, r²SCAN single point (28 atoms, 90 k-points): 12 s on 16 vCPUs (AMD EPYC).", "Our DFT code, HSE06 single point with band energies (28 atoms, 12 k-points, bands at 1 k-point): 77 s on 16 vCPUs (AMD EPYC).", "Our DFT code, r²SCAN single point with band energies (28 atoms, 54 k-points, bands at 4 k-points): 9 s on 16 vCPUs (AMD EPYC).", "Our DFT code, r²SCAN DFPT Γ-point phonons, permittivity and Born charges with their ground state (28 atoms, 24 k-points): 17 min on 16 vCPUs (AMD EPYC).", "pydefect, finite-size charge corrections, 14 runs: 2 to 3 s each on 4 vCPUs (AMD EPYC), summing to 33 s.", "Our DFT code, r²SCAN relaxation of a supercell's atoms, to compare its spins, 2 runs (56 atoms, 1 k-point): 59 s (4 steps) and 4.0 min (spin-polarised, 8 steps) on 4 vCPUs (Intel Xeon).", "Our DFT code, r²SCAN single point, 4 runs (56 atoms, 1 k-point): from 20 s to 27 s (spin-polarised) on 4 vCPUs (Intel Xeon), summing to 96 s.", "Its runs, timed or not, include those on the perfect crystal, and any on an element, but not those behind its hull of competing phases."]}}